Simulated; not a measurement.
{"step": "SiH3CH3* → SiH2CH3* + H*", "covered_by": "Cl*, 10 in the cell, or 8.0 a nm²", "face": "tetragonal WSi₂(112)", "about": "Part of a network of reactions for the thermal atomic layer deposition of WSi2 on itself. The slab was cut from the crystal at rev-vdW-DF2's lattice (a = 3.226, c = 7.858 Å), and is 8.4 Å thick, with its lowest 57% of atoms held and Si outermost. In rev-vdW-DF2 it had the lowest surface energy of 19 endings of 9 low-index faces that aren't polar, each in its smallest cell, at chemical potentials midway between those of the film's equilibria with its two neighbouring solids. In rev-vdW-DF2's tests of this slab with Cl, CO and an adatom, a finer k-mesh than the energies' moved an energy of adsorption by up to 0.005 eV (0.3%), a wider cell (where the site was the same) by 0.04 eV (2.4%), and more held layers by 0.09 eV (5.5%), where the percentages are of those energies' mean size. Its outer atoms shift off their symmetric places, in patterns that lie within 0.02 eV a cell of one another. The film is taken to be this form of the crystal, though it may grow in another, or be amorphous.", "method": "Plane-wave PAW DFT in our DFT code. rev-vdW-DF2 made the structures and vibrations, from starts that learned potentials proposed, and r²SCAN+rVV10, optB88-vdW and RPBE are single points on those structures. optB88-vdW is close kin to rev-vdW-DF2, so their agreement shows little. RPBE has no dispersion, so it binds large fragments too weakly, to the slab and to each other. A star marks what is adsorbed. Energies are electronic, with no zero-point energy unless they say so. PET-MAD ran with D3 dispersion. The slab is W24Si60, with its lowest 48 atoms held, in a cell of 1.24 nm² by 27.5 Å, with a dipole correction. Its k-mesh is 2×2 shifted for structures and 3×3 for energies, which are extrapolated from a Gaussian smearing of 0.2 eV. Each energy had a search for lower electronic states. rev-vdW-DF2's also tested for a magnet, and the other methods have spin only where it found one. In a bond or a structure the slab's atoms are marked (s) and the layer's (l), and z is from the slab's highest atom under the layer alone. Atoms count as bonded within 1.22 times the sum of their covalent radii plus 0.1 Å, and hollows of different stacking aren't told apart. Wavenumbers are with the slab held still, so by the reduced mass the stretch of a bond to one of its atoms is too low, by up to about half where that atom is much the lighter. The layer is held still too, so the stretch of a heavy atom's bond to one of its light atoms can be several times too low. The layer's copies are spectators, and whatever the equation names is added to them. Every structure has that same count, which stay whole on the slab but are arranged anew, and its energy is taken against the layer alone, as its own search arranged it, which needn't be the lowest way. What is added can squeeze the spectators into the rest of a small cell, which can cost more than on a wide face at this coverage. Only a metal atom that is added, bare or in a complex, may bond to spectators, and not if one of its ligands is their like. Any other bond to one counts as another species, and so as another step. Whether such a layer would form, or last at a process's temperature, isn't tested here. Each reactant and product is at its lowest found, in a cell of its own with the whole layer. But SiH3CH3* was sought by landing the free molecule, so a lower form may lie behind a barrier. A path may pass through such a form, and the values still count from the given one.", "the_layer_alone_in_rev-vdW-DF2": {"copies_by_their_bonds": {"Cl to 1 Si": 9, "Cl to 1 Si and 1 W": 1}, "it_rebuilds_the_face": "It moves atoms of the slab by up to about 1.8 Å."}, "search": "The learned potential PET-MAD began 18 scans and 40 guesses with the bonds half made, tried tops in 112 further arrangements of the spectators, and refined the lowest. DFT tried 3 of its lowest paths, and a lower one may exist. Moves between sites, of the spectators too, are taken to be faster than the step.", "known_errors": ["Against 15 barriers of small molecules on Ru, Rh, Ir and NiAl, derived from measurements (three are those of functionals that match molecular beams, one of them RPBE), the mean absolute error was 0.41 eV (46% of the mean size) in rev-vdW-DF2, 0.50 (55%) in r²SCAN+rVV10, 0.35 (39%) in optB88-vdW and 0.16 (18%) in RPBE. On average rev-vdW-DF2 put the 7 from the gas 0.56 eV (77%) too low, the 5 splittings on the surface 0.29 eV (31%) too low and the 3 recombinations 0.28 eV (22%) too high. In rev-vdW-DF2, 29 differences between them of over 0.2 eV (0.87 on average) were 58% off, and 86% had the right sign. So rev-vdW-DF2 missed our pass mark (0.2 eV and 25%, with differences under 50% off and 85% right in sign). RPBE met it. Trends between faces are barely tested. No measured case had a halogen, a precursor or a large ligand, or was on Mo or a silicide.", "That check is of clean faces. Among spectators only two values were checked, water's binding among O on Ru and CO's barrier to burning among O on Rh (with 0.44 of a layer, against the measured 0.5), and the mean absolute error was 0.18 eV (20% of the mean size) in rev-vdW-DF2, 0.33 (37%) in r²SCAN+rVV10, 0.18 (21%) in optB88-vdW and 0.27 (30%) in RPBE. These are too few for a pass.", "A lower arrangement may exist. A fragment that is no step's reactant has seldom had such a start.", "Of 161 random states and tops on covered faces, a search twice as long from another seed found one lower by over 0.1 eV for 29 (18%), by 1.12 eV at most, and only a higher one for 25. It found one for 1 of the 2 that had none.", "In 14 random cases with no spin in the narrower cells, VASP's r²SCAN+rVV10 gave the saddles' heights over their two ends within 0.008 eV of this program's on average (1.0% of their mean size), and 0.04 eV at worst."], "outcome": "The top is a saddle that was converged on DFT's forces, with a negative curvature along its mode. DFT relaxations from its two sides gave the structures before and after it. Those could stop at 0.05 eV/Å, so either may be a shelf and no true minimum.", "top_above_the_free_molecule_eV": {"covered": {"r²SCAN+rVV10": 0.75, "optB88-vdW": 0.81, "RPBE": 2.09, "signs": "agree"}, "clean": {"rev-vdW-DF2": 0.01, "r²SCAN+rVV10": 0.02, "optB88-vdW": 0.04, "RPBE": 0.62}}, "top_above_the_products_eV": {"covered": {"r²SCAN+rVV10": 0.99, "optB88-vdW": 0.96, "RPBE": 0.97}, "clean": {"rev-vdW-DF2": 1.5, "r²SCAN+rVV10": 1.68, "optB88-vdW": 1.57, "RPBE": 1.67}}, "rise_of_the_top_from_the_clean_face_eV": {"r²SCAN+rVV10": 0.73, "optB88-vdW": 0.77, "RPBE": 1.47, "signs": "agree"}, "rates": {"about": "By transition-state theory, at kT/h over the highest in free energy of the top and the two sides, with no tunnelling, diffusion or count of equivalent paths. Where two fragments meet, a constant is per site, and is to be multiplied by both coverages. The adsorbate's atoms vibrate harmonically on a rigid slab, with imaginary modes and those under 50 cm⁻¹ raised to that, which understates the entropy of what is loosely bound. They leave out the layer's own vibrations and the entropy of its arrangements. The reactants apart have no energy here, so no rise to them is counted.", "°C": [200, 300, 400], "backward": {"rev-vdW-DF2_zero_point_change_to_the_top_eV": -0.03, "rev-vdW-DF2_prefactor_over_the_top_at_300_°C_per_s": "1.1e+13", "log10_rate_constant_per_s": {"rev-vdW-DF2": [4.2, 5.8, 6.9], "r²SCAN+rVV10": [2.8, 4.7, 5.9], "optB88-vdW": [3.2, 4.9, 6.2], "RPBE": [3.0, 4.8, 6.1], "range": [1.4, 1.1, 1.0], "range_without_RPBE": [1.4, 1.1, 1.0]}}}, "in_rev-vdW-DF2": {"apart": {"SiH2CH3*": "Si to 1 Si", "H*": "H to 1 Si"}, "along_the_path": {"before": {"eV_against_the_top_on_the_structures_mesh": -1.07, "parting_Si5–H7_Å": 1.59, "bonded": "no bond to the slab"}, "top": {"eV_against_the_top_on_the_structures_mesh": 0.0, "parting_Si5–H7_Å": 2.12, "bonded": "Si to 1 Si; H to 1 Si"}, "after": {"eV_against_the_top_on_the_structures_mesh": -0.95, "parting_Si5–H7_Å": 3.19, "bonded": "Si to 1 Si; H to 2 Si"}}, "at_the_top": {"bonds_to_the_slab_Å": {"Si5–Si(s)": [2.54], "H7–Si(s)": [1.56]}, "own_bonds_Å": {"C1–H2": 1.1, "C1–H3": 1.1, "C1–H4": 1.1, "C1–Si5": 1.87, "Si5–H6": 1.49, "Si5–H8": 1.48}, "bader_charge_e": -0.18, "bader_charges_e": {"C1": -0.73, "H2": 0.03, "H3": 0.04, "H4": 0.04, "Si5": 2.25, "H6": -0.63, "H7": -0.55, "H8": -0.63}, "work_function_eV": {"the_layer_alone": 5.82, "with_it": 5.3}, "wavenumbers_cm-1": "747i 63 97 124 177 182 212 478 593 635 641 684 807 859 901 1237 1396 1405 1778 2181 2228 2949 3028 3060", "to_the_nearest_spectators_Å": ["H8–Cl(l) 2.76", "H4–Cl(l) 2.83", "H6–Cl(l) 3.01"], "structure_Å": "C1 0.00 0.00 2.93; H2 -0.70 -0.12 3.78; H3 0.60 -0.91 2.86; H4 0.66 0.85 3.14; Si5 -1.04 0.31 1.41; H6 -1.33 1.76 1.26; H7 0.46 -0.64 0.26; H8 -2.28 -0.50 1.36; Si(s) -0.20 0.06 -0.98; Cl(l) -4.33 -2.33 1.06; Cl(l) 2.74 1.30 1.27; Cl(l) -2.72 4.10 -0.04"}}, "notes": ["In rev-vdW-DF2 the reactant's state has a rearranged layer and slab, which by themselves lie 0.77 eV below those against which the top is taken. The path wasn't joined to it, so no energy or rate is taken from that state.", "The two faces' tops are bound in unlike ways, so their difference includes a change of path."], "doubts": ["Some of these results are doubtful; see the notes after them."], "notes_on_the_results": {"doubts": ["SiH2CH3*, with the layer, moves an atom of the slab by about 1.73 Å, so it doesn't simply lie on the face as that was cut.", "In rev-vdW-DF2 1 of 5 starts of SiH2CH3* on the clean face didn't stay as they were. The lowest of those became SiHCH3* + H*, 0.37 eV below the given state, which may be short-lived.", "H*, with the layer, moves an atom of the slab by about 1.74 Å, so it doesn't simply lie on the face as that was cut.", "The top, with the layer, moves an atom of the slab by about 1.69 Å, so it doesn't simply lie on the face as that was cut."]}, "run_times": ["a search for a fragment's layers with the learned potential PET-MAD (102 atoms): 2,910 s on 16 vCPUs (AMD EPYC).", "anneals by molecular dynamics, and relaxations with a learned potential, and not DFT (94 atoms): 142 s on one shared H100.", "relaxations with a learned potential, and not DFT (94 atoms): 2 s on one shared H100.", "rev-vdW-DF2 relaxation of a slab in our DFT code, 5 runs (94 atoms): 66 to 373 s each on 16 vCPUs (AMD EPYC, Intel Xeon).", "rev-vdW-DF2 single point on a slab in our DFT code, with a search for lower electronic states, 4 runs (94 to 102 atoms): 36 to 281 s each on 16 vCPUs (AMD EPYC, Intel Xeon).", "a search for a fragment's poses with the learned potential PET-MAD (92 atoms): 195 s on 16 vCPUs (AMD EPYC).", "a search for a step's saddles with the learned potential PET-MAD, 2 runs (92 to 102 atoms): 1,197 to 2,019 s each on 16 vCPUs (AMD EPYC, Intel Xeon).", "a search for a fragment's poses among spectators with the learned potential PET-MAD (102 atoms): 838 s on 16 vCPUs (Intel Xeon).", "rev-vdW-DF2 search for a saddle and its ends in our DFT code, with the learned potential PET-MAD choosing the steps (102 atoms): 1,025 s on 16 vCPUs (AMD EPYC).", "r²SCAN+rVV10 single point on a slab in our DFT code, with a search for lower electronic states, 2 runs (94 to 102 atoms): 123 to 147 s each on 16 vCPUs (AMD EPYC).", "optB88-vdW single point on a slab in our DFT code, with a search for lower electronic states, 2 runs (94 to 102 atoms): 36 to 49 s each on 16 vCPUs (AMD EPYC).", "RPBE single point on a slab in our DFT code, with a search for lower electronic states, 2 runs (94 to 102 atoms): 33 to 40 s each on 16 vCPUs (AMD EPYC).", "rev-vdW-DF2 force constants of an adsorbate by finite differences in our DFT code, 2 runs (102 atoms): 358 to 484 s each on 16 vCPUs (AMD EPYC)."]}